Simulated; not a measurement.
{"formula": "PdPt9Ga2", "space_group": "P4/mmm", "property": "relaxed structure and formation energy", "method": {"name": "r²SCAN", "program": "our DFT code", "known_error": "On alloys and other crystals with few anions or none in our tests, it missed measured formation enthalpies by 0.05 eV per atom and volumes by 1.5% on average. Its competing phases and elements may have used any of our builds. Put on one zero, their energies agreed within 0.13 meV per atom in nine of ten, but about one magnetic run in fifty ended in another state."}, "notes": ["A learned potential took the relaxation's first steps, and DFT finished it. No distortion of lower symmetry was looked for, except any that an order of spins or orbitals brings, so the crystal may be unstable against one.", "The values with spin–orbit coupling rest on a further run, with no atom moved. All the others leave it out. In our tests on six compounds, our DFT code and VASP differed by 0.01 eV per atom on average in the coupling's effect on the formation energy.", "The hull is built from a list of measured and predicted phases of these elements, in the same method. Most of those were relaxed by a learned potential and then loosely by DFT, which in a few left the potential's cell as it was.", "In our tests the cohesive energies of 22 transition metals missed by 0.4 eV per atom on average, and a compound carries its elements' errors in proportion.", "The states at the Fermi level are averaged over about 0.1 eV.", "A label such as Pt1 counts that element's sites, in the structure's order.", "The formation energy is relative to fcc Pd (ferromagnetic in r²SCAN, unlike the real metal; the moments lower that metal by about 10 meV per Pd atom), fcc Pt and α-Ga.", "Our list of phases has no other structure of this formula, so none was compared."], "structure": {"cell": {"a": 3.933, "c": 11.651}, "sites": [["Pd", "1a", 0, 0, 0], ["Pt", "1c", 0.5, 0.5, 0], ["Pt", "2e", 0, 0.5, 0.5], ["Pt", "2h", 0.5, 0.5, 0.3355], ["Pt", "4i", 0, 0.5, 0.1708], ["Ga", "2g", 0, 0, 0.3309]], "relaxed_in": "r²SCAN", "before_relaxation": {"source": "a calculated one from the Alexandria database", "space_group": "P4/mmm", "cell": {"a": 3.956, "c": 11.825}, "sites": [["Pd", "1a", 0, 0, 0], ["Pt", "1c", 0.5, 0.5, 0], ["Pt", "2e", 0, 0.5, 0.5], ["Pt", "2h", 0.5, 0.5, 0.3357], ["Pt", "4i", 0, 0.5, 0.1708], ["Ga", "2g", 0, 0, 0.3319]]}}, "values": {"formation_energy_eV_per_atom": -0.304, "energy_above_hull_meV_per_atom": 26, "cohesive_energy_eV_per_atom": 5.38, "band_gap_eV": 0.0, "states_at_fermi_level_per_eV_per_atom": 0.9, "unenhanced_sommerfeld_coefficient_mJ_per_K2_per_mol_of_atoms": 2.13, "density_g_per_cm3": 18.45, "volume_Å3_per_atom": 15.02, "magnetic_order": "none", "formation_energy_with_spin_orbit_eV_per_atom": -0.282, "band_gap_with_spin_orbit_eV": 0.0, "states_at_fermi_level_with_spin_orbit_per_eV_per_atom": 0.86, "dimensions_of_bonding": 3, "is_polar": false, "nearest_neighbours_Å": {"Pt–Ga": 2.71, "Pt–Pt": 2.75, "Pd–Pt": 2.78}, "neighbours": {"Pd": "12 Pt (4 at 2.78 and 8 at 2.80 Å) [cuboctahedron]", "Pt1": "4 Pd at 2.78 Å and 8 Pt at 2.80 Å [cuboctahedron]", "Pt2": "8 Pt (4 at 2.75 and 4 at 2.78 Å) and 4 Ga at 2.78 Å [cuboctahedron]", "Pt3": "8 Pt at 2.75 Å and 4 Ga at 2.78 Å [cuboctahedron]", "Pt4": "2 Ga at 2.71 Å, 8 Pt (2 at 2.75, 4 at 2.78 and 2 at 2.80 Å) and 2 Pd at 2.80 Å [cuboctahedron]", "Ga": "12 Pt (4 at 2.71 and 8 at 2.78 Å) [cuboctahedron]"}, "shortest_distances_of_other_pairs_Å": {"Pd–Ga": 3.86, "Pd–Pd": 3.93, "Ga–Ga": 3.93}, "lowest_mixture_of_other_formulas": [{"formula": "Pt3Ga", "space_group": "P4/mbm", "share_of_atoms": 0.667, "formation_energy_eV_per_atom": -0.48, "structure_is_from": "the Materials Project"}, {"formula": "PdPt3", "space_group": "Cmmm", "share_of_atoms": 0.333, "formation_energy_eV_per_atom": -0.03, "structure_is_from": "Alexandria"}], "energy_above_that_mixture_meV_per_atom": 26}, "notes_on_the_results": {"notes": ["No lower state came from starting with parallel or opposed spins. The first, coarse run had moments, which died in the relaxation."]}, "run_times": {"relaxation_and_ground_state": ["The learned potential PET-MAD, first guess at the structure, which DFT may not use (12 atoms): 15 s on 4 vCPUs (AMD EPYC).", "Our DFT code, r²SCAN single point, 19 runs (12 atoms): from 15 s (243 k-points, light settings) to 31 s (243 k-points, spin-polarised, light settings) on 4 vCPUs, summing to 7.5 min.", "Our DFT code, r²SCAN single point, 3 runs (12 atoms, 243 k-points, spin-polarised, light settings): 9 to 12 s each on 16 vCPUs (AMD EPYC), summing to 32 s.", "Our DFT code, r²SCAN relaxation, 3 runs (12 atoms): from 9 s (486 k-points, 4 steps) to 12 s (196 k-points, spin-polarised, 4 steps) on 16 vCPUs (AMD EPYC), summing to 31 s.", "Our DFT code, r²SCAN single point with band energies (12 atoms, 256 k-points, bands at 126 k-points): 9 s on 16 vCPUs (AMD EPYC).", "Our DFT code, r²SCAN single point with density of states (12 atoms, 128 k-points, 1,024-point k-mesh for the density of states): 7 s on 16 vCPUs (AMD EPYC).", "Our DFT code, r²SCAN+SOC single point with density of states (12 atoms, 128 k-points, 1,024-point k-mesh for the density of states): 19 s on 16 vCPUs (AMD EPYC).", "Together these used 57 vCPU-minutes."]}}